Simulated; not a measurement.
{"formula": "Ba2Ga3Si2", "space_group": "C2/m", "property": "electric field gradients and quadrupole couplings", "method": {"name": "r²SCAN", "program": "dft", "known_error": "In our tests on 74 crystals, 83 quadrupole couplings of various elements lay typically 10% from the measured ones, and within 25% four times in five, though small ones can be far off."}, "notes": ["The gradients are for atoms at rest. Vzz is the tensor's principal value of largest size. A coupling is the size of eQVzz/h, for the isotope's tabulated quadrupole moment Q (Stone, IAEA, INDC(NDS)-0833, 2021). A site's number counts its element's sites in the structure's order."], "caution": "Some of these results are doubtful; see the notes after them.", "structure": {"cell": {"a": 12.765, "b": 4.169, "c": 6.85, "beta": 98.89}, "sites": [["Ba", "4i", 0.331, 0, 0.2741], ["Ga", "2a", 0, 0, 0], ["Ga", "4i", 0.3849, 0, 0.8017], ["Si", "4i", 0.0552, 0, 0.3738]], "relaxed_in": "r²SCAN", "starting_structure": "a calculated one from the Alexandria database"}, "values": {"sites": {"Ba": {"Vzz_1e21_V_per_m2": 1.45, "asymmetry": 0.8, "isotope": "137Ba", "quadrupole_coupling_size_MHz": 8.26, "highest_NQR_line_MHz": 4.55}, "Ga1": {"Vzz_1e21_V_per_m2": -3.22, "asymmetry": 0.34, "Vzz_axis": "along c", "isotope": "69Ga", "quadrupole_coupling_size_MHz": 13.3, "highest_NQR_line_MHz": 6.78}, "Ga2": {"Vzz_1e21_V_per_m2": 4.59, "asymmetry": 0.94, "Vzz_axis": "at 87° to its shortest bond (to Si)", "isotope": "69Ga", "quadrupole_coupling_size_MHz": 19.0, "highest_NQR_line_MHz": 10.8}, "Si": {"Vzz_1e21_V_per_m2": 1.48, "asymmetry": 0.59}}}, "ground_state": {"method": "r²SCAN", "program": "dft", "energy_above_hull_meV_per_atom": 102, "magnetic_order": "none"}, "notes_on_the_results": {"notes": ["By Löwdin's projections, Ga1's p orbital along the axis of Vzz holds 0.68 electrons, and the two across it 0.69 each on average; Ga2's p orbital along the axis of Vzz holds 0.64 electrons, and the two across it 0.71 each on average. These counts move charge from anions to cations, so they compare only between sites with like neighbours, and to about 0.03 electron. In our tests an imbalance of under 0.2 electron followed the gradient poorly.", "At Ba and Si, a coarser mesh of k-points may change the gradient by up to a quarter, or by 0.04 × 10²¹ V/m² where it is small.", "Where the asymmetry is near 1, Vzz's sign and axis say little."]}, "run_times": {"this_property": ["r²SCAN single point with electric field gradients, 2 runs (7 atoms): 12 s (1,120 k-points) and 31 s (2,400 k-points) on 16 vCPUs.", "r²SCAN single point (7 atoms, 560 k-points): 10 s on 16 vCPUs (AMD EPYC).", "Together these used 14 vCPU-minutes."]}}